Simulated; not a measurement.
{"series": "Exchange of hydroxide, oxide or water for C₆H₈O₇, to give M(IV) with 1 × citrate, at a net charge of −1", "what_changes": "the element M", "about": "These values are gathered from the members' own records, and the series may have further members that aren't given here. A pair of members is compared in the methods that have both. The methods disagree on it if two put it in opposite orders, each by more than any stated margin, and it's otherwise too close to tell if one is within that margin. Signs are counted likewise. A percentage is null where the mean size is within the margin. Agreement between methods doesn't show that they're right.", "quantities": [{"quantity": "log₁₀ K of exchange, with 12 outer waters", "methods_and_checks": ["Single points in def2-TZVPD and SMD water, with any CCSD(T) in a local approximation (DLPNO) and near its basis limit, on B3LYP-D4's structures and vibrations of the lowest forms that a learned potential proposed, at 25 °C. Any CCSD(T) has ωB97M-V's outer waters. All methods share their arrangements, which scatter by about 6 kJ/mol a solute, so small differences between members may be chance. We found too few measured constants of this sort to check it. As a rough guide, this is the check of our binding constants. Against 553 binding constants that were measured, or follow from measured constants, ωB97M-V's values with 12 outer waters were 2.5 powers of ten off on average (50% of their mean size), with a mean error of +1.8."], "members": [{"member": "Si", "note": "[SiO(OH)₃]⁻ + C₆H₈O₇ ⇌ [Si(C₆H₆O₇)(OH)₃]⁻ + H₂O.", "ωB97M-V": 4.2, "PBE0-D3(BJ)": 4.0, "r²SCAN-D4": 3.1}, {"member": "Ge", "note": "[Ge(OH)₅]⁻ + C₆H₈O₇ ⇌ [Ge(C₆H₅O₇)(OH)₂(H₂O)]⁻ + 2 H₂O.", "ωB97M-V": 12.0, "PBE0-D3(BJ)": 13.3, "r²SCAN-D4": 11.3}], "agreement": {"margin": 0.5, "all methods": {"on_each_member's_sign": {"agree": 2, "disagree": 0}, "on_each_pair's_order": {"agree": 1, "disagree": 0}}, "PBE0-D3(BJ) against ωB97M-V": {"on_each_member's_sign": {"agree": 2, "disagree": 0}, "on_each_pair's_order": {"agree": 1, "disagree": 0}, "mean_difference": 0.55, "mean_absolute_difference_as_percent_of_the_mean_size": 9.3, "mean_absolute_difference_in_changes_between_members_as_percent_of_their_mean_size": 19.2}, "r²SCAN-D4 against ωB97M-V": {"on_each_member's_sign": {"agree": 2, "disagree": 0}, "on_each_pair's_order": {"agree": 1, "disagree": 0}, "mean_difference": -0.9, "mean_absolute_difference_as_percent_of_the_mean_size": 11.1, "mean_absolute_difference_in_changes_between_members_as_percent_of_their_mean_size": 5.1}}}, {"quantity": "log₁₀ K of exchange, with no outer waters", "methods_and_checks": ["Single points in def2-TZVPD and SMD water, with any CCSD(T) in a local approximation (DLPNO) and near its basis limit, on B3LYP-D4's structures and vibrations of the lowest forms that a learned potential proposed, at 25 °C. Each species' form was chosen by ωB97M-V, allowing for outer waters, and so needn't be its lowest without them, or in another method. We found too few measured constants of this sort to check it. As a rough guide, this is the check of our binding constants. Against 553 binding constants that were measured, or follow from measured constants, ωB97M-V's values with no outer waters were 9.3 powers of ten off on average (185% of their mean size), with a mean error of +9.3."], "members": [{"member": "Si", "note": "[SiO(OH)₃]⁻ + C₆H₈O₇ ⇌ [Si(C₆H₆O₇)(OH)₃]⁻ + H₂O.", "ωB97M-V": 11.9, "PBE0-D3(BJ)": 12.9, "r²SCAN-D4": 12.7, "LC-ωPBE-D3(BJ)": 13.1}, {"member": "Ge", "note": "[Ge(OH)₅]⁻ + C₆H₈O₇ ⇌ [Ge(C₆H₅O₇)(OH)₂(H₂O)]⁻ + 2 H₂O.", "ωB97M-V": 12.5, "PBE0-D3(BJ)": 13.2, "r²SCAN-D4": 13.0, "LC-ωPBE-D3(BJ)": 13.7}], "agreement": {"margin": 0.5, "all methods": {"on_each_member's_sign": {"agree": 2, "disagree": 0}, "on_each_pair's_order": {"agree": 0, "disagree": 0, "too_close_to_tell": 1}}, "PBE0-D3(BJ) against ωB97M-V": {"on_each_member's_sign": {"agree": 2, "disagree": 0}, "on_each_pair's_order": {"agree": 0, "disagree": 0, "too_close_to_tell": 1}, "mean_difference": 0.85, "mean_absolute_difference_as_percent_of_the_mean_size": 7.0, "mean_absolute_difference_in_changes_between_members_as_percent_of_their_mean_size": 50.0}, "r²SCAN-D4 against ωB97M-V": {"on_each_member's_sign": {"agree": 2, "disagree": 0}, "on_each_pair's_order": {"agree": 0, "disagree": 0, "too_close_to_tell": 1}, "mean_difference": 0.65, "mean_absolute_difference_as_percent_of_the_mean_size": 5.3, "mean_absolute_difference_in_changes_between_members_as_percent_of_their_mean_size": 50.0}, "LC-ωPBE-D3(BJ) against ωB97M-V": {"on_each_member's_sign": {"agree": 2, "disagree": 0}, "on_each_pair's_order": {"agree": 1, "disagree": 0}, "mean_difference": 1.2, "mean_absolute_difference_as_percent_of_the_mean_size": 9.8, "mean_absolute_difference_in_changes_between_members_as_percent_of_their_mean_size": 0.0}}}, {"quantity": "the product's shortest bond from the centre to that ligand, in Å", "methods_and_checks": ["B3LYP-D4 in C-PCM water, with no outer waters. Each species' form was chosen by ωB97M-V, allowing for outer waters, and so needn't be its lowest without them, or in another method."], "members": [{"member": "Si", "note": "In [Si(C₆H₆O₇)(OH)₃]⁻.", "B3LYP-D4": 1.68}, {"member": "Ge", "note": "In [Ge(C₆H₅O₇)(OH)₂(H₂O)]⁻.", "B3LYP-D4": 1.88}]}]}